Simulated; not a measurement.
{"formula": "Ba2AlBiAs", "space_group": "P2_1/m", "property": "band gap", "method": {"name": "HSE06, without phonons or spin–orbit coupling, but for the values that name the coupling", "program": "dft", "known_error": "In our tests HSE06 closed several narrow gaps, of up to 0.3 eV, and an optical one of 0.75 eV. A zero can also be false where the real crystal has a lower symmetry."}, "values": {"band_gap_eV": 0.0, "band_gap_with_spin_orbit_eV": 0.0}, "structure": {"cell": {"a": 7.767, "b": 4.693, "c": 10.407, "beta": 107.27}, "sites": [["Ba", "2e", 0.2114, 0.25, 0.3976], ["Ba", "2e", 0.2458, 0.25, 0.9803], ["Al", "2e", 0.5169, 0.25, 0.739], ["Bi", "2e", 0.6857, 0.25, 0.2988], ["As", "2e", 0.8339, 0.25, 0.8256]], "relaxed_in": "r²SCAN+rVV10", "starting_structure": "a calculated one from the Alexandria database"}, "ground_state": {"method": "r²SCAN+rVV10", "program": "dft", "energy_above_hull_meV_per_atom": 108, "band_gap_eV": 0.0, "band_gap_with_spin_orbit_eV": 0.0, "magnetic_order": "none"}, "notes_on_the_results": {"notes": ["When HSE06 is made self-consistent with spin–orbit coupling, there is still no gap."]}, "run_times": {"this_property": ["HSE06 single point with band energies (10 atoms, 50 k-points, bands at 11 k-points): 24 s on 16 vCPUs (AMD EPYC).", "r²SCAN+SOC single point with band energies (10 atoms, 80 k-points, with a search for the band edges over many further k-points): 23 s on 16 vCPUs (AMD EPYC).", "HSE06+SOC single point with band energies (10 atoms, 50 k-points, bands at 5 k-points): 3.3 min on 32 vCPUs (Intel Xeon).", "r²SCAN single point (10 atoms, 32 k-points): 12 s on 4 vCPUs (Intel Xeon).", "r²SCAN single point (10 atoms, 270 k-points): 11 s on 16 vCPUs (AMD EPYC).", "r²SCAN single point with band energies (10 atoms, 120 k-points, bands at 198 k-points): 13 s on 16 vCPUs (AMD EPYC).", "Together these used 2.1 vCPU-hours."]}}